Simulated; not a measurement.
{"formula": "FrCm(SO4)2", "space_group": "P-3", "property": "electric field gradients and quadrupole couplings", "method": {"name": "r²SCAN", "program": "dft", "known_error": "In our tests on 74 crystals, none a known magnet or with a U, 83 quadrupole couplings lay typically 10% from the measured ones, but small ones can be far off, and in four salts with nearly degenerate d orbitals Fe's Mössbauer splittings were mostly 1.6 to 3 times too large."}, "notes": ["The gradients are for atoms at rest. Vzz is the tensor's principal value of largest size. A coupling is the size of eQVzz/h, for the isotope's tabulated quadrupole moment Q (Stone, IAEA, INDC(NDS)-0833, 2021). A site's number counts its element's sites in the structure's order.", "Spin–orbit coupling is left out, which can move the gradients at and beside Cm. In our tests it moved some heavy elements' by next to nothing, and Bi's in Bi₂Se₃ by over half.", "We haven't compared a gradient at Fr with measurement, so the known error doesn't cover it.", "The gradients are those of the magnetic state, whose order, uneven filling of the orbitals or slight distortion can give a site a gradient or an asymmetry that the structure's symmetry forbids. Where it makes a site's atoms differ, the largest is given. An NQR line leaves out the hyperfine field of that order, which would split it.", "The remaining notes are on the crystal's structure and ground state.", "Nearly all the compounds of Cm and Fr from which the hull is built are copies of like elements' compounds, so a missing competing phase is likelier than usual.", "The gap in r²SCAN is typically 20 to 30% too narrow, by our tests.", "With spin–orbit coupling a gap in r²SCAN is usually too narrow, so it needn't be nearer the real one than the gap without.", "r²SCAN can choose the wrong magnetic order, or give one to a crystal that really has none."], "caution": "The crystal's structure or ground state is in some doubt; see the notes after the results.", "values": {"sites": {"Fr": {"Vzz_1e21_V_per_m2": 12.6, "asymmetry": 0.0}, "Cm": {"Vzz_1e21_V_per_m2": null}, "S": {"Vzz_1e21_V_per_m2": -2.89, "asymmetry": 0.0, "isotope": "33S", "quadrupole_coupling_size_MHz": 4.85, "highest_NQR_line_MHz": 2.42}, "O1": {"Vzz_1e21_V_per_m2": 12.8, "asymmetry": 0.0, "Vzz_axis": "along c (towards a neighbouring S)", "isotope": "17O", "quadrupole_coupling_size_MHz": 7.93, "highest_NQR_line_MHz": 2.38}, "O2": {"Vzz_1e21_V_per_m2": 13.8, "asymmetry": 0.01, "Vzz_axis": "towards a neighbouring S", "isotope": "17O", "quadrupole_coupling_size_MHz": 8.57, "highest_NQR_line_MHz": 2.57}}}, "structure": {"cell": {"a": 5.395, "c": 9.021}, "sites": [["Fr", "1a", 0, 0, 0], ["Cm", "1b", 0, 0, 0.5], ["S", "2d", "1/3", "2/3", 0.2839], ["O", "2d", "1/3", "2/3", 0.1231], ["O", "6g", 0.109, 0.3844, 0.3424]], "relaxed_in": "r²SCAN", "starting_structure": "a guess, made by putting other elements into another crystal's structure, with its cell estimated from like compounds, by learned potentials and a fit to DFT's volumes"}, "ground_state": {"method": "r²SCAN", "program": "dft", "energy_above_hull_meV_per_atom": 8, "magnetic_order": "antiferromagnetic", "kind_of_order_is_decided_in_this_method": false}, "notes_on_the_results": {"notes": ["In 10²¹ V/m², Vzz comes out as −11.5 (asymmetry 0.00) at Cm. That isn't given as a value, since the f shell may be partly filled, and this calculation can't be relied on for which of its orbitals are filled.", "By Löwdin's projections, O1's p orbital along the axis of Vzz holds 1.46 electrons, and the two across it 1.78 each on average; O2's p orbital along the axis of Vzz holds 1.44 electrons, and the two across it 1.79 each on average. These counts move charge from anions to cations, so they compare only between sites with like neighbours, and to about 0.03 electron. In our tests such counts followed large changes of a gradient, but not always those of about 10%.", "The remaining notes are on the crystal's structure and ground state.", "The magnetic order is undecided, since the lowest states are too close to rank with confidence."]}, "run_times": {"this_property": ["r²SCAN single point with electric field gradients (24 atoms, 96 k-points, spin-polarised): 90 s on 16 vCPUs (Intel Xeon).", "r²SCAN single point (24 atoms, 96 k-points, spin-polarised): 89 s on 16 vCPUs (Intel Xeon).", "Together these used 48 vCPU-minutes."]}}